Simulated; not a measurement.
{"formula": "Sc(TeO3)F", "space_group": "Pnna", "property": "Bader charges", "method": {"name": "r²SCAN, with Bader's analysis of the density", "program": "our DFT code", "known_error": "In our tests on over 100 crystals, our DFT code's and VASP's mean charges of an element differed by 0.01 e in the median, and by about 0.3 e at most, in perchlorates, where our DFT code's match a calculation with all the electrons."}, "notes": ["Sites are numbered by element in the order of the structure's list, and are given only where an element's atoms differ by 0.05 e or more.", "A Bader charge is not an oxidation state: in a salt it's usually smaller, and in an alloy it also counts how the atoms share the space.", "Our own script averages the atoms' charges, and gives any maximum of the density on a bond between two like atoms of a non-metal or metalloid to those atoms.", "The values leave out spin–orbit coupling.", "The remaining notes are on the crystal's structure and ground state.", "The gap in r²SCAN is typically 20 to 30% too narrow, by our tests."], "values": {"mean_charges_e": {"Sc": 2.2, "Te": 2.42, "O": -1.28, "F": -0.79}, "charges_of_unlike_sites_e": {"Sc1": 2.16, "Sc2": 2.23}, "mean_basin_volumes_Å3": {"Sc": 8.4, "Te": 18.8, "O": 15.0, "F": 16.4}}, "structure": {"cell": {"a": 5.796, "b": 22.125, "c": 5.538}, "sites": [["Sc", "4c", 0.25, 0, 0.1776], ["Sc", "4d", 0.072, 0.25, 0.25], ["Te", "8e", 0.2067, 0.6076, 0.8046], ["O", "8e", 0.0455, 0.1606, 0.3508], ["O", "8e", 0.0561, 0.5505, 0.5948], ["O", "8e", 0.1367, 0.5608, 0.0749], ["F", "8e", 0.1849, 0.7315, 0.5019]], "relaxed_in": "r²SCAN", "starting_structure": "a measured one from the Crystallography Open Database"}, "ground_state": {"method": "r²SCAN", "program": "our DFT code", "energy_above_hull_meV_per_atom": 0, "magnetic_order": "none"}, "run_times": {"this_property": ["Our DFT code, r²SCAN single point with Bader charges (48 atoms, 60 k-points): 40 s on 16 vCPUs (AMD EPYC)."]}}